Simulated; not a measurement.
{"material": "TaRh₃ on c-BN(110)", "family": "contacts to nitride semiconductors", "design": {"semiconductor": "c-BN", "face": "(110)", "contact": "TaRh3"}, "name": "TaRh₃ on c-BN(110)", "semiconductor": "c-BN", "semiconductor_face": "(110)", "contact": "TaRh3", "contact_structure": "relaxed from COD 1537859", "contact_space_group": "Pm-3m", "spin": "none, so any magnetic order is left out", "terminating_element": null, "segregated_element": null, "method": "Periodic cells of alternating semiconductor and contact, each with two interfaces and its own orientation of the contact, which takes the strain. The learned potential PET-MAD chose each cell's endings and arrangement. Our DFT code then relaxed all but the semiconductor's middle in r²SCAN (PAW, 480 eV). A barrier joins r²SCAN's Fermi level to the bulk's HSE06 band edges through the electrostatic potential in that middle, with spin–orbit coupling in the valence edge. It and the interface energy are means of the cell's two interfaces. The interface energy is against the bulk semiconductor and the strained contact, whose strain energy is the learned potential's, at the chemical potentials given, which are in the middle of any range that is left free, and against the pure element for any added atoms. That with no reservoir has each cell at the potentials that favour it least, of those that the two crystals allow. A relaxation has settled once its forces are under 0.12 eV/Å and the next step promises under 0.03 eV, or once they are under 0.35 eV/Å and two steps have gained under 0.03 eV.", "check_against_measurements": {"summary": "This method failed its comparison with measurements on such contacts. Against published electron barriers of 13 contacts on GaN and AlN, it was 1.16 eV off (root mean square), though studies of n-type and p-type layers differ by more than that among themselves. Within one study, the difference between two contacts was 1.00 eV off, which is worse than the 0.42 eV of predicting none. AlGaN₂, BN, most compounds and interface energies are unchecked. That comparison came before the search was made to favour stoichiometric faces, and a rerun of most of its cases was still worse than predicting none. The calculated gaps of GaN and AlN are 3.15 and 5.61 eV, against a measured 3.43 (Liu et al., MRS Proceedings) and 6.02 (Physical Review B 82, 075208, 2010). So these values are this method's, and aren't known to be a real contact's.", "properties": {}}, "notes": ["every interface is clean and at 0 K; the search lets the outer 3 to 4 Å of each crystal mix, which for a reactive metal can take up most or all of the contact, as that may be only 11 Å thick", "the search is short and can miss the lowest arrangement, and the barriers have no image lowering or band bending", "the k-mesh is shifted to leave out the zone's centre, so states at a band's very edge aren't sampled; a negative barrier means that the Fermi level lies in the band, and its size is rough", "VASP supplied the band edges' small steps from the k-mesh to the true extrema, and the spin–orbit shift", "in choosing the cells, any more or less N than a stoichiometric face has was priced at whichever end of the semiconductor's range of chemical potentials favours it least"], "caution": "Some of these results are doubtful; see the notes after them.", "electron_barrier_eV": 2.94, "hole_barrier_eV": 2.84, "hse06_band_gap_eV": 5.78, "interface_energy_J_per_m2": 3.88, "interface_energy_with_no_reservoir_J_per_m2": 4.38, "values_are": "means over the cells", "cells_without_a_result": 0, "barrier_standard_error_eV": 0.19, "barrier_standard_error_is": "from the 0.27 eV by which such a contact's cells usually scatter", "chemical_potentials_against_the_elements_eV": {"B": -1.32, "N": -1.32, "Ta": -1.3, "Rh": -0.43}, "cells": [{"contact_face": "(100)", "contact_strains_percent": [-0.8, -6.5], "area_angstrom2": 55.4, "formula": "B96N96Rh40Ta16", "electron_barrier_eV": 3.06, "hole_barrier_eV": 2.72, "interface_energy_J_per_m2": 4.0, "rough_electron_barriers_at_the_semiconductors_upper_and_lower_faces_from_the_field_in_its_middle_eV": [3.12, 3.01], "k_mesh": [4, 4, 1], "largest_force_eV_per_angstrom": 0.398, "relaxation_settled": false, "thickest_mixed_layer_angstrom": 0.0, "contact_atoms": 56, "contact_atoms_over_3.6_angstrom_from_the_semiconductors": 40, "structure_from_the_learned_potential": {"lattice_angstrom": [[0.0, 7.227, 0.0], [-7.665, 0.0, 0.0], [-1.281, -1.8, 35.26]], "species": ["Rh", "Rh", "Rh", "Rh", "Rh", "Rh", "Rh", "Rh", "Rh", "Rh", "Rh", "Rh", "Ta", "Ta", "Ta", "Ta", "B", "B", "B", "B", "N", "N", "N", "N", "N", "N", "B", "B", "N", "N", "N", "N", "B", "B", "B", "B", "B", "B", "N", "N", "N", "N", "B", "B", "B", "B", "N", "N", "N", "N", "B", "B", "B", "N", "N", "N", "B", "N", "B", "B", "B", "B", "N", "N", "B", "B", "B", "B", "N", "N", "N", "N", "B", "N", "N", "B", "N", "N", "N", "N", "N", "N", "B", "B", "B", "B", "B", "B", "N", "N", "N", "N", "N", "N", "B", "B", "B", "B", "B", "B", "N", "N", "N", "N", "N", "N", "B", "B", "B", "B", "B", "B", "N", "N", "N", "N", "N", "N", "B", "B", "B", "B", "B", "B", "N", "N", "N", "N", "N", "N", "B", "B", "B", "B", "B", "B", "N", "N", "N", "N", "N", "N", "B", "B", "B", "B", "B", "B", "N", "B", "N", "B", "N", "N", "B", "N", "B", "B", "B", "N", "N", "N", "B", "B", "B", "B", "N", "N", "N", "N", "B", "B", "B", "B", "N", "N", "N", "N", "B", "B", "B", "B", "N", "N", "N", "N", "B", "B", "B", "B", "B", "B", "N", "N", "N", "N", "B", "B", "N", "N", "N", "N", "N", "N", "B", "B", "B", "B", "Ta", "Ta", "Ta", "Ta", "Rh", "Rh", "Rh", "Rh", "Rh", "Rh", "Rh", "Rh", "Rh", "Rh", "Rh", "Rh", "Rh", "Rh", "Rh", "Rh", "Ta", "Ta", "Ta", "Ta", "Rh", "Rh", "Rh", "Rh", "Rh", "Rh", "Rh", "Rh", "Rh", "Rh", "Rh", "Rh", "Ta", "Ta", "Ta", "Ta"], "cartesian_positions_angstrom": [[-3.192, 3.028, -13.652], [-7.023, 6.641, -13.652], [-3.192, 6.642, -13.652], [-7.023, 3.028, -13.652], [-5.106, 4.844, -13.64], [-5.106, 1.23, -13.64], [-1.274, 1.229, -13.549], [-1.274, 4.843, -13.548], [-3.227, 1.219, -11.722], [-3.227, 4.831, -11.721], [-6.987, 1.217, -11.722], [-6.987, 4.832, -11.722], [-5.106, 6.651, -11.616], [-5.107, 3.038, -11.616], [-1.268, 3.079, -11.417], [-1.269, 6.692, -11.415], [-3.788, 1.862, -9.592], [-3.788, 5.471, -9.586], [-6.434, 1.863, -9.587], [-6.427, 5.478, -9.586], [-5.104, 6.306, -9.565], [-5.11, 2.686, -9.564], [-2.496, 2.675, -9.516], [-0.062, 2.68, -9.513], [-0.059, 6.293, -9.508], [-2.494, 6.285, -9.511], [-1.274, 5.476, -9.347], [-1.276, 1.864, -9.347], [-3.824, 0.887, -8.341], [-3.831, 4.491, -8.336], [-6.392, 0.882, -8.34], [-6.399, 4.495, -8.342], [-5.108, -0.001, -8.327], [-5.118, 3.613, -8.331], [-2.554, 3.607, -8.28], [-7.663, 3.607, -8.28], [-2.552, -0.008, -8.277], [-7.663, -0.005, -8.275], [-1.276, 4.473, -8.251], [-1.275, 0.861, -8.248], [-5.109, 6.31, -7.038], [-5.111, 2.703, -7.045], [-3.834, 5.404, -7.022], [-3.838, 1.799, -7.022], [-6.384, 5.405, -7.031], [-6.382, 1.798, -7.025], [-2.565, 6.308, -7.007], [-7.659, 2.7, -7.011], [-7.66, 6.305, -7.009], [-2.559, 2.697, -7.006], [-1.282, 5.413, -6.967], [-1.273, 1.804, -6.965], [-5.115, 3.606, -5.752], [-3.839, 0.903, -5.752], [-3.834, 4.507, -5.754], [-6.385, 4.522, -5.757], [-5.109, -0.007, -5.747], [-6.386, 0.897, -5.757], [-7.654, 3.611, -5.732], [-2.557, 0.0, -5.728], [-7.658, -0.004, -5.736], [-2.551, 3.614, -5.732], [-1.269, 0.899, -5.732], [-1.271, 4.516, -5.726], [-3.832, 1.81, -4.468], [-6.387, 5.422, -4.467], [-6.381, 1.802, -4.472], [-3.836, 5.417, -4.469], [-7.663, 2.702, -4.468], [-5.11, 6.322, -4.471], [-5.112, 2.709, -4.471], [-0.0, 6.326, -4.471], [-1.278, 1.801, -4.458], [-2.552, 2.71, -4.468], [-2.56, 6.32, -4.461], [-1.277, 5.423, -4.453], [-1.278, 4.517, -3.194], [-1.278, 0.903, -3.194], [-6.387, 4.517, -3.194], [-6.387, 0.903, -3.194], [-3.832, 4.517, -3.194], [-3.832, 0.903, -3.194], [0.0, 0.0, -3.194], [0.0, 3.613, -3.194], [-5.11, 0.0, -3.194], [-5.11, 3.613, -3.194], [-2.555, 0.0, -3.194], [-2.555, 3.613, -3.194], [0.0, 6.323, -1.916], [0.0, 2.71, -1.916], [-5.11, 6.323, -1.916], [-5.11, 2.71, -1.916], [-2.555, 6.323, -1.916], [-2.555, 2.71, -1.916], [-6.387, 1.807, -1.916], [-6.387, 5.42, -1.916], [-3.832, 1.807, -1.916], [-3.832, 5.42, -1.916], [-1.278, 1.807, -1.916], [-1.278, 5.42, -1.916], [-6.387, 0.903, -0.639], [-6.387, 4.517, -0.639], [-3.832, 0.903, -0.639], [-3.832, 4.517, -0.639], [-1.278, 0.903, -0.639], [-1.278, 4.517, -0.639], [-5.11, 3.613, -0.639], [-5.11, 7.227, -0.639], [-2.555, 3.613, -0.639], [-2.555, 7.227, -0.639], [0.0, 3.613, -0.639], [0.0, 7.227, -0.639], [-5.11, 2.71, 0.639], [-5.11, 6.323, 0.639], [-2.555, 2.71, 0.639], [-2.555, 6.323, 0.639], [-7.665, 2.71, 0.639], [-7.665, 6.323, 0.639], [-3.832, 5.42, 0.639], [-3.832, 1.807, 0.639], [-1.278, 5.42, 0.639], [-1.278, 1.807, 0.639], [-6.387, 5.42, 0.639], [-6.387, 1.807, 0.639], [-3.832, 4.517, 1.916], [-3.832, 0.903, 1.916], [-1.278, 4.517, 1.916], [-1.278, 0.903, 1.916], [-6.387, 4.517, 1.916], [-6.387, 0.903, 1.916], [-2.555, 0.0, 1.916], [-2.555, 3.613, 1.916], [0.0, 0.0, 1.916], [0.0, 3.613, 1.916], [-5.11, 0.0, 1.916], [-5.11, 3.613, 1.916], [-2.555, 6.323, 3.194], [-2.555, 2.71, 3.194], [0.0, 6.323, 3.194], [0.0, 2.71, 3.194], [-5.11, 6.323, 3.194], [-5.11, 2.71, 3.194], [-1.278, 1.807, 3.194], [-1.278, 5.42, 3.194], [-6.387, 1.807, 3.194], [-6.387, 5.42, 3.194], [-3.832, 1.807, 3.194], [-3.832, 5.42, 3.194], [-1.275, 4.514, 4.461], [-2.553, -0.0, 4.459], [-1.275, 0.902, 4.466], [-2.552, 3.613, 4.459], [-3.831, 4.518, 4.468], [-3.834, 0.901, 4.465], [-7.663, 3.611, 4.466], [-6.386, 0.898, 4.467], [-5.107, 3.612, 4.47], [-5.11, -0.004, 4.471], [-7.662, -0.002, 4.468], [-6.387, 4.511, 4.472], [-2.55, 6.32, 5.731], [-2.558, 2.708, 5.731], [-1.276, 1.806, 5.73], [-1.267, 5.419, 5.726], [-3.835, 5.424, 5.733], [-3.84, 1.806, 5.731], [-5.121, 2.704, 5.754], [-5.117, 6.32, 5.76], [-7.664, 2.707, 5.753], [-7.659, 6.325, 5.756], [-6.391, 1.793, 5.748], [-6.389, 5.413, 5.748], [-2.546, -0.004, 6.968], [-2.555, 3.614, 6.966], [-3.84, 4.506, 7.005], [-1.272, 4.507, 7.003], [-3.827, 0.894, 7.008], [-1.267, 0.897, 7.008], [-5.112, 3.605, 7.021], [-5.104, -0.005, 7.028], [-7.657, -0.009, 7.03], [-7.664, 3.602, 7.026], [-6.383, 0.893, 7.04], [-6.389, 4.508, 7.041], [-2.551, 6.273, 8.243], [-2.544, 2.665, 8.243], [-3.833, 5.415, 8.275], [-3.826, 1.8, 8.282], [-1.271, 5.41, 8.278], [-1.264, 1.8, 8.284], [-6.379, 1.81, 8.323], [-6.386, 5.421, 8.332], [-5.096, 2.694, 8.335], [0.003, 2.69, 8.337], [-5.104, 6.304, 8.338], [-0.005, 6.304, 8.344], [-2.551, 0.056, 9.338], [-2.548, 3.668, 9.342], [-3.762, 4.481, 9.506], [-1.335, 0.868, 9.511], [-1.338, 4.484, 9.512], [-3.767, 0.866, 9.514], [-6.386, 0.888, 9.558], [-6.387, 4.495, 9.563], [-0.045, 3.67, 9.583], [-5.063, 0.06, 9.585], [-0.04, 0.058, 9.588], [-5.061, 3.675, 9.585], [-2.554, 4.895, 11.411], [-2.543, 1.272, 11.412], [-6.389, 1.244, 11.612], [-6.381, 4.852, 11.613], [-0.604, 3.035, 11.721], [-4.505, 3.027, 11.721], [-4.508, 6.648, 11.722], [-0.602, 6.64, 11.722], [-2.555, 3.043, 13.545], [-2.555, 6.656, 13.545], [-6.387, 6.658, 13.635], [-6.387, 3.045, 13.636], [-0.638, 1.229, 13.646], [-4.471, 4.842, 13.646], [-0.638, 4.842, 13.65], [-4.472, 1.229, 13.651], [-0.648, 6.651, 15.631], [-4.465, 6.648, 15.632], [-0.647, 3.035, 15.632], [-4.466, 3.038, 15.632], [-6.391, 4.843, 15.634], [-2.556, 4.844, 15.623], [-6.388, 1.229, 15.634], [-2.558, 1.232, 15.623], [-6.387, 6.649, 17.627], [-2.554, 6.649, 17.628], [-6.387, 3.036, 17.627], [-2.554, 3.036, 17.628], [-0.644, 4.844, 17.627], [-4.466, 4.844, 17.628], [-0.643, 1.23, 17.628], [-4.467, 1.23, 17.627], [-0.648, 6.649, 19.624], [-4.466, 6.65, 19.624], [-0.648, 3.036, 19.624], [-4.466, 3.036, 19.624], [-6.389, 4.842, 19.625], [-2.558, 4.845, 19.637], [-6.39, 1.229, 19.625], [-2.558, 1.232, 19.637]]}, "structure_relaxed_in_r2scan": {"lattice_angstrom": [[0.0, 7.227, 0.0], [-7.665, 0.0, 0.0], [-1.465, -1.92, 35.166]], "species": ["Rh", "Rh", "Rh", "Rh", "Rh", "Rh", "Rh", "Rh", "Rh", "Rh", "Rh", "Rh", "Ta", "Ta", "Ta", "Ta", "B", "B", "B", "B", "N", "N", "N", "N", "N", "N", "B", "B", "N", "N", "N", "N", "B", "B", "B", "B", "B", "B", "N", "N", "N", "N", "B", "B", "B", "B", "N", "N", "N", "N", "B", "B", "B", "N", "N", "N", "B", "N", "B", "B", "B", "B", "N", "N", "B", "B", "B", "B", "N", "N", "N", "N", "B", "N", "N", "B", "N", "N", "N", "N", "N", "N", "B", "B", "B", "B", "B", "B", "N", "N", "N", "N", "N", "N", "B", "B", "B", "B", "B", "B", "N", "N", "N", "N", "N", "N", "B", "B", "B", "B", "B", "B", "N", "N", "N", "N", "N", "N", "B", "B", "B", "B", "B", "B", "N", "N", "N", "N", "N", "N", "B", "B", "B", "B", "B", "B", "N", "N", "N", "N", "N", "N", "B", "B", "B", "B", "B", "B", "N", "B", "N", "B", "N", "N", "B", "N", "B", "B", "B", "N", "N", "N", "B", "B", "B", "B", "N", "N", "N", "N", "B", "B", "B", "B", "N", "N", "N", "N", "B", "B", "B", "B", "N", "N", "N", "N", "B", "B", "B", "B", "B", "B", "N", "N", "N", "N", "B", "B", "N", "N", "N", "N", "N", "N", "B", "B", "B", "B", "Ta", "Ta", "Ta", "Ta", "Rh", "Rh", "Rh", "Rh", "Rh", "Rh", "Rh", "Rh", "Rh", "Rh", "Rh", "Rh", "Rh", "Rh", "Rh", "Rh", "Ta", "Ta", "Ta", "Ta", "Rh", "Rh", "Rh", "Rh", "Rh", "Rh", "Rh", "Rh", "Rh", "Rh", "Rh", "Rh", "Ta", "Ta", "Ta", "Ta"], "cartesian_positions_angstrom": [[-2.972, 3.43, -13.548], [-6.8, 6.998, -13.669], [-2.953, 7.032, -13.428], [-6.823, 3.416, -13.502], [-4.884, 5.238, -13.502], [-4.857, 1.614, -13.539], [-1.059, 1.604, -13.559], [-1.06, 5.226, -13.566], [-2.919, 1.677, -11.474], [-2.921, 5.075, -11.509], [-6.781, 1.421, -11.718], [-6.849, 5.266, -11.599], [-4.829, 7.005, -11.558], [-5.024, 3.378, -11.559], [-0.838, 3.336, -11.462], [-1.145, 7.058, -11.462], [-3.832, 1.887, -9.492], [-3.808, 5.471, -9.516], [-6.407, 1.894, -9.612], [-6.336, 5.484, -9.523], [-5.064, 6.333, -9.528], [-5.101, 2.731, -9.523], [-2.524, 2.658, -9.518], [-0.059, 2.721, -9.496], [-0.019, 6.249, -9.592], [-2.485, 6.262, -9.559], [-1.264, 5.434, -9.446], [-1.287, 1.859, -9.434], [-3.819, 0.894, -8.312], [-3.815, 4.512, -8.304], [-6.382, 0.899, -8.341], [-6.382, 4.521, -8.312], [-5.098, 0.021, -8.308], [-5.105, 3.634, -8.308], [-2.55, 3.636, -8.306], [-7.658, 3.618, -8.287], [-2.552, -0.001, -8.313], [-7.639, 0.007, -8.334], [-1.266, 4.492, -8.28], [-1.272, 0.857, -8.305], [-5.101, 6.33, -7.018], [-5.1, 2.718, -7.023], [-3.826, 5.426, -7.017], [-3.824, 1.815, -7.02], [-6.372, 5.422, -7.023], [-6.38, 1.812, -7.042], [-2.549, 6.324, -7.02], [-7.656, 2.714, -7.003], [-7.652, 6.316, -7.04], [-2.539, 2.705, -7.027], [-1.273, 5.425, -7.005], [-1.259, 1.807, -7.007], [-5.107, 3.611, -5.745], [-3.832, 0.907, -5.749], [-3.823, 4.508, -5.749], [-6.381, 4.519, -5.743], [-5.105, -0.002, -5.748], [-6.38, 0.899, -5.762], [-7.649, 3.606, -5.73], [-2.557, 0.003, -5.742], [-7.657, 0.001, -5.761], [-2.54, 3.615, -5.748], [-1.275, 0.897, -5.748], [-1.26, 4.513, -5.743], [-3.826, 1.805, -4.468], [-6.379, 5.422, -4.467], [-6.378, 1.799, -4.477], [-3.83, 5.416, -4.472], [-7.656, 2.7, -4.458], [-5.103, 6.326, -4.47], [-5.103, 2.707, -4.47], [0.011, 6.329, -4.478], [-1.276, 1.807, -4.47], [-2.552, 2.713, -4.472], [-2.553, 6.322, -4.469], [-1.269, 5.423, -4.47], [-1.278, 4.517, -3.194], [-1.278, 0.903, -3.194], [-6.387, 4.517, -3.194], [-6.387, 0.903, -3.194], [-3.832, 4.517, -3.194], [-3.832, 0.903, -3.194], [0.0, 0.0, -3.194], [0.0, 3.613, -3.194], [-5.11, 0.0, -3.194], [-5.11, 3.613, -3.194], [-2.555, 0.0, -3.194], [-2.555, 3.613, -3.194], [0.0, 6.323, -1.916], [0.0, 2.71, -1.916], [-5.11, 6.323, -1.916], [-5.11, 2.71, -1.916], [-2.555, 6.323, -1.916], [-2.555, 2.71, -1.916], [-6.387, 1.807, -1.916], [-6.387, 5.42, -1.916], [-3.832, 1.807, -1.916], [-3.832, 5.42, -1.916], [-1.278, 1.807, -1.916], [-1.278, 5.42, -1.916], [-6.387, 0.903, -0.639], [-6.387, 4.517, -0.639], [-3.832, 0.903, -0.639], [-3.832, 4.517, -0.639], [-1.278, 0.903, -0.639], [-1.278, 4.517, -0.639], [-5.11, 3.613, -0.639], [-5.11, 7.227, -0.639], [-2.555, 3.613, -0.639], [-2.555, 7.227, -0.639], [0.0, 3.613, -0.639], [0.0, 7.227, -0.639], [-5.11, 2.71, 0.639], [-5.11, 6.323, 0.639], [-2.555, 2.71, 0.639], [-2.555, 6.323, 0.639], [-7.665, 2.71, 0.639], [-7.665, 6.323, 0.639], [-3.832, 5.42, 0.639], [-3.832, 1.807, 0.639], [-1.278, 5.42, 0.639], [-1.278, 1.807, 0.639], [-6.387, 5.42, 0.639], [-6.387, 1.807, 0.639], [-3.832, 4.517, 1.916], [-3.832, 0.903, 1.916], [-1.278, 4.517, 1.916], [-1.278, 0.903, 1.916], [-6.387, 4.517, 1.916], [-6.387, 0.903, 1.916], [-2.555, 0.0, 1.916], [-2.555, 3.613, 1.916], [0.0, 0.0, 1.916], [0.0, 3.613, 1.916], [-5.11, 0.0, 1.916], [-5.11, 3.613, 1.916], [-2.555, 6.323, 3.194], [-2.555, 2.71, 3.194], [0.0, 6.323, 3.194], [0.0, 2.71, 3.194], [-5.11, 6.323, 3.194], [-5.11, 2.71, 3.194], [-1.278, 1.807, 3.194], [-1.278, 5.42, 3.194], [-6.387, 1.807, 3.194], [-6.387, 5.42, 3.194], [-3.832, 1.807, 3.194], [-3.832, 5.42, 3.194], [-1.277, 4.519, 4.47], [-2.551, -0.005, 4.471], [-1.275, 0.901, 4.464], [-2.556, 3.617, 4.466], [-3.835, 4.521, 4.468], [-3.826, 0.902, 4.468], [-7.666, 3.615, 4.47], [-6.386, 0.904, 4.471], [-5.11, 3.614, 4.47], [-5.108, 0.006, 4.465], [-7.661, 0.0, 4.472], [-6.387, 4.516, 4.471], [-2.549, 6.319, 5.748], [-2.554, 2.709, 5.739], [-1.269, 1.811, 5.733], [-1.269, 5.421, 5.749], [-3.837, 5.426, 5.74], [-3.837, 1.811, 5.743], [-5.116, 2.708, 5.749], [-5.115, 6.328, 5.74], [-7.658, 2.715, 5.747], [-7.663, 6.328, 5.756], [-6.39, 1.803, 5.751], [-6.39, 5.421, 5.749], [-2.55, 0.012, 7.0], [-2.565, 3.618, 7.0], [-3.838, 4.521, 7.006], [-1.281, 4.515, 7.029], [-3.835, 0.908, 7.025], [-1.274, 0.911, 7.002], [-5.113, 3.616, 7.033], [-5.111, 0.004, 7.022], [-7.666, 0.004, 7.042], [-7.664, 3.619, 7.027], [-6.387, 0.904, 7.024], [-6.389, 4.523, 7.024], [-2.552, 6.297, 8.283], [-2.566, 2.675, 8.282], [-3.826, 5.428, 8.29], [-3.851, 1.818, 8.322], [-1.267, 5.435, 8.32], [-1.282, 1.815, 8.29], [-6.389, 1.822, 8.318], [-6.383, 5.442, 8.319], [-5.102, 2.707, 8.338], [0.002, 2.71, 8.321], [-5.104, 6.324, 8.317], [-0.01, 6.32, 8.346], [-2.566, 0.054, 9.404], [-2.55, 3.66, 9.4], [-3.754, 4.519, 9.502], [-1.352, 0.908, 9.505], [-1.311, 4.452, 9.563], [-3.804, 0.836, 9.558], [-6.406, 0.914, 9.541], [-6.364, 4.527, 9.538], [0.021, 3.684, 9.527], [-5.129, 0.073, 9.515], [-0.045, 0.078, 9.601], [-5.06, 3.69, 9.591], [-2.726, 5.095, 11.444], [-2.292, 1.479, 11.461], [-6.484, 1.476, 11.581], [-6.225, 5.083, 11.584], [-0.636, 3.42, 11.596], [-4.432, 3.103, 11.667], [-4.37, 7.043, 11.555], [-0.598, 6.715, 11.686], [-2.52, 3.304, 13.6], [-2.51, 6.917, 13.608], [-6.336, 6.923, 13.568], [-6.355, 3.313, 13.577], [-0.623, 1.502, 13.486], [-4.404, 5.123, 13.471], [-0.599, 5.095, 13.704], [-4.433, 1.484, 13.697], [-0.588, 6.948, 15.597], [-4.437, 6.866, 15.599], [-0.592, 3.255, 15.6], [-4.439, 3.334, 15.594], [-6.382, 5.102, 15.605], [-2.482, 5.102, 15.609], [-6.312, 1.486, 15.603], [-2.548, 1.487, 15.606], [-6.344, 6.913, 17.611], [-2.516, 6.91, 17.608], [-6.346, 3.294, 17.599], [-2.514, 3.295, 17.6], [-0.595, 5.101, 17.598], [-4.436, 5.097, 17.611], [-0.594, 1.487, 17.608], [-4.435, 1.483, 17.609], [-0.589, 6.939, 19.602], [-4.434, 6.89, 19.633], [-0.584, 3.264, 19.59], [-4.446, 3.322, 19.633], [-6.366, 5.101, 19.597], [-2.496, 5.098, 19.591], [-6.316, 1.487, 19.607], [-2.544, 1.495, 19.6]]}}, {"contact_face": "(100)", "contact_strains_percent": [-0.8, -6.5], "area_angstrom2": 55.4, "formula": "B96N96Rh40Ta16", "electron_barrier_eV": 2.82, "hole_barrier_eV": 2.96, "interface_energy_J_per_m2": 3.76, "k_mesh": [6, 4, 1], "largest_force_eV_per_angstrom": 0.241, "relaxation_settled": true, "thickest_mixed_layer_angstrom": 0.0, "contact_atoms": 56, "contact_atoms_over_3.6_angstrom_from_the_semiconductors": 40, "structure_from_the_learned_potential": {"lattice_angstrom": [[5.11, 0.0, 0.0], [0.0, 10.84, 0.0], [-1.275, 4.537, 35.042]], "species": ["Rh", "Rh", "Rh", "Rh", "Rh", "Rh", "Rh", "Rh", "Ta", "Ta", "Ta", "Ta", "Rh", "Rh", "Rh", "Rh", "N", "N", "N", "B", "B", "B", "B", "N", "N", "B", "N", "B", "B", "N", "N", "N", "N", "N", "B", "B", "B", "B", "N", "B", "N", "N", "N", "N", "N", "B", "N", "B", "B", "B", "B", "B", "B", "N", "N", "B", "B", "B", "N", "B", "N", "N", "N", "B", "B", "N", "B", "N", "B", "N", "B", "N", "N", "B", "N", "B", "N", "N", "N", "N", "N", "N", "B", "B", "B", "B", "B", "B", "N", "N", "N", "N", "N", "N", "B", "B", "B", "B", "B", "B", "N", "N", "N", "N", "N", "N", "B", "B", "B", "B", "B", "B", "N", "N", "N", "N", "N", "N", "B", "B", "B", "B", "B", "B", "N", "N", "N", "N", "N", "N", "B", "B", "B", "B", "B", "B", "N", "N", "N", "N", "N", "N", "B", "B", "B", "B", "B", "B", "B", "B", "N", "B", "B", "N", "B", "N", "N", "N", "N", "B", "N", "N", "N", "N", "B", "B", "N", "B", "B", "B", "N", "B", "B", "B", "N", "B", "B", "B", "N", "N", "B", "N", "N", "N", "B", "B", "B", "N", "B", "B", "N", "N", "N", "N", "N", "B", "N", "B", "B", "N", "B", "B", "N", "B", "B", "N", "N", "N", "Rh", "Rh", "Rh", "Rh", "Ta", "Ta", "Ta", "Ta", "Rh", "Rh", "Rh", "Rh", "Rh", "Rh", "Rh", "Rh", "Rh", "Rh", "Rh", "Rh", "Ta", "Ta", "Ta", "Ta", "Rh", "Rh", "Rh", "Rh", "Rh", "Rh", "Rh", "Rh", "Rh", "Rh", "Rh", "Rh", "Ta", "Ta", "Ta", "Ta"], "cartesian_positions_angstrom": [[1.276, 8.41, -13.54], [3.83, 8.414, -13.542], [3.833, 0.287, -13.52], [1.275, 0.287, -13.519], [1.276, 5.678, -13.498], [3.834, 5.681, -13.5], [1.275, 3.009, -13.43], [3.831, 3.013, -13.428], [2.552, 1.517, -11.67], [5.108, 9.945, -11.62], [2.554, 6.855, -11.595], [-0.003, 4.541, -11.523], [5.105, 7.245, -11.508], [2.552, 9.463, -11.46], [5.104, 1.698, -11.447], [2.55, 4.176, -11.264], [5.111, 6.184, -9.64], [2.552, 2.657, -9.625], [5.109, 2.744, -9.551], [1.338, 5.411, -9.528], [3.774, 5.411, -9.532], [1.232, 1.883, -9.511], [3.876, 1.882, -9.506], [2.556, 6.322, -9.514], [5.108, 9.882, -9.517], [3.817, 9.104, -9.442], [2.558, 9.894, -9.442], [1.294, 9.104, -9.438], [0.002, 7.18, -8.323], [1.266, 0.901, -8.311], [3.841, 8.078, -8.317], [3.839, 0.897, -8.305], [1.268, 8.074, -8.315], [1.291, 4.485, -8.284], [-0.001, -0.002, -8.295], [2.553, 0.03, -8.285], [2.552, 3.596, -8.287], [2.553, 7.214, -8.283], [3.812, 4.487, -8.285], [-0.002, 3.645, -8.275], [5.107, 6.296, -7.032], [-0.002, 2.708, -7.022], [2.553, 9.924, -7.015], [2.551, 2.694, -7.025], [5.109, 9.929, -7.015], [3.837, 1.806, -6.998], [2.551, 6.316, -7.006], [1.271, 9.02, -7.002], [1.27, 1.808, -7.006], [3.837, 9.024, -7.0], [1.285, 5.404, -6.994], [3.82, 5.408, -6.997], [-0.005, 7.224, -5.739], [3.831, 8.127, -5.748], [1.273, 8.12, -5.747], [2.552, -0.004, -5.733], [2.556, 7.223, -5.727], [-0.001, -0.004, -5.736], [1.271, 0.901, -5.754], [2.555, 3.612, -5.732], [3.833, 0.895, -5.745], [3.826, 4.514, -5.744], [1.282, 4.514, -5.735], [0.001, 3.616, -5.726], [1.276, 9.032, -4.461], [5.109, 6.325, -4.472], [1.278, 5.422, -4.455], [-0.003, 9.942, -4.47], [3.831, 9.033, -4.458], [2.553, 2.71, -4.472], [3.832, 5.419, -4.458], [2.554, 6.325, -4.462], [2.552, 9.94, -4.465], [1.279, 1.804, -4.462], [0.001, 2.707, -4.463], [3.832, 1.807, -4.459], [3.832, 4.517, -3.194], [3.832, 8.13, -3.194], [3.832, 0.903, -3.194], [1.278, 4.517, -3.194], [1.278, 8.13, -3.194], [1.278, 0.903, -3.194], [0.0, 7.227, -3.194], [0.0, 0.0, -3.194], [0.0, 3.613, -3.194], [2.555, 7.227, -3.194], [2.555, 0.0, -3.194], [2.555, 3.613, -3.194], [0.0, 6.323, -1.916], [0.0, 9.936, -1.916], [0.0, 2.71, -1.916], [2.555, 6.323, -1.916], [2.555, 9.936, -1.916], [2.555, 2.71, -1.916], [1.278, 9.033, -1.916], [1.278, 1.807, -1.916], [1.278, 5.42, -1.916], [3.832, 9.033, -1.916], [3.832, 1.807, -1.916], [3.832, 5.42, -1.916], [1.278, 8.13, -0.639], [1.278, 0.903, -0.639], [1.278, 4.517, -0.639], [3.832, 8.13, -0.639], [3.832, 0.903, -0.639], [3.832, 4.517, -0.639], [2.555, 0.0, -0.639], [2.555, 3.613, -0.639], [2.555, 7.227, -0.639], [5.11, 0.0, -0.639], [5.11, 3.613, -0.639], [5.11, 7.227, -0.639], [2.555, 9.936, 0.639], [2.555, 2.71, 0.639], [2.555, 6.323, 0.639], [0.0, 9.936, 0.639], [0.0, 2.71, 0.639], [0.0, 6.323, 0.639], [3.832, 1.807, 0.639], [3.832, 5.42, 0.639], [3.832, 9.033, 0.639], [1.278, 1.807, 0.639], [1.278, 5.42, 0.639], [1.278, 9.033, 0.639], [3.832, 0.903, 1.916], [3.832, 4.517, 1.916], [3.832, 8.13, 1.916], [1.278, 0.903, 1.916], [1.278, 4.517, 1.916], [1.278, 8.13, 1.916], [0.0, 3.613, 1.916], [0.0, 7.227, 1.916], [0.0, 0.0, 1.916], [2.555, 3.613, 1.916], [2.555, 7.227, 1.916], [2.555, 0.0, 1.916], [0.0, 2.71, 3.194], [0.0, 6.323, 3.194], [0.0, 9.936, 3.194], [2.555, 2.71, 3.194], [2.555, 6.323, 3.194], [2.555, 9.936, 3.194], [1.278, 5.42, 3.194], [1.278, 9.033, 3.194], [1.278, 1.807, 3.194], [3.832, 5.42, 3.194], [3.832, 9.033, 3.194], [3.832, 1.807, 3.194], [5.111, 3.614, 4.454], [0.005, -0.008, 4.457], [3.83, 8.132, 4.468], [2.557, 7.223, 4.453], [-0.0, 7.227, 4.455], [1.28, 8.13, 4.47], [2.556, -0.006, 4.457], [1.279, 0.902, 4.468], [1.278, 4.515, 4.469], [3.835, 0.898, 4.465], [3.83, 4.512, 4.467], [2.554, 3.61, 4.46], [5.11, 6.323, 5.737], [5.115, 9.932, 5.749], [2.556, 6.322, 5.739], [2.557, 2.706, 5.745], [1.278, 5.425, 5.728], [3.836, 5.423, 5.727], [2.557, 9.93, 5.746], [3.837, 9.032, 5.733], [3.834, 1.804, 5.73], [1.283, 1.806, 5.734], [0.002, 2.709, 5.745], [1.282, 9.028, 5.74], [-0.002, 7.212, 6.999], [2.565, 7.219, 6.997], [3.838, 8.12, 7.006], [2.557, 3.616, 6.998], [2.558, -0.004, 6.997], [0.006, -0.006, 7.005], [3.836, 0.906, 7.02], [1.282, 0.899, 7.018], [0.006, 3.618, 6.999], [1.278, 4.515, 7.015], [3.838, 4.503, 7.017], [1.278, 8.106, 7.032], [1.285, 1.824, 8.286], [3.839, 9.026, 8.279], [1.284, 5.451, 8.278], [2.574, 6.3, 8.282], [3.831, 5.408, 8.274], [3.839, 1.851, 8.288], [5.094, 6.295, 8.289], [0.013, 2.719, 8.306], [2.554, 2.719, 8.311], [0.013, 9.885, 8.315], [2.55, 9.887, 8.313], [1.28, 8.993, 8.315], [3.84, 0.864, 9.433], [5.104, 0.075, 9.436], [2.576, 0.076, 9.438], [1.286, 0.863, 9.504], [2.521, 3.699, 9.508], [0.05, 3.702, 9.506], [3.835, 8.137, 9.51], [2.617, 7.224, 9.526], [5.052, 7.224, 9.529], [1.288, 4.548, 9.55], [3.838, 4.476, 9.617], [1.279, 7.998, 9.636], [3.84, 5.992, 11.254], [1.283, 3.528, 11.442], [3.837, 0.446, 11.453], [1.28, 9.084, 11.488], [1.285, 6.379, 11.53], [3.834, 8.677, 11.597], [1.282, 0.936, 11.617], [3.837, 3.347, 11.672], [0.003, 4.838, 13.425], [2.557, 4.841, 13.427], [0.004, 7.505, 13.496], [2.555, 7.509, 13.5], [2.557, 2.117, 13.515], [0.005, 2.114, 13.517], [0.002, 10.238, 13.534], [2.557, 10.239, 13.535], [3.835, 6.199, 15.488], [1.28, 3.45, 15.495], [3.834, 0.796, 15.517], [1.279, 8.832, 15.506], [1.28, 6.118, 15.564], [3.835, 3.532, 15.534], [1.279, 0.696, 15.548], [3.834, 8.942, 15.551], [2.557, 7.524, 17.524], [0.001, 4.825, 17.516], [2.557, 2.112, 17.515], [0.003, 10.232, 17.52], [2.558, 4.824, 17.517], [0.001, 2.112, 17.516], [2.556, 10.231, 17.521], [0.002, 7.524, 17.525], [3.834, 6.158, 19.544], [1.278, 3.509, 19.519], [3.834, 0.705, 19.529], [1.279, 8.905, 19.552], [1.279, 6.238, 19.511], [3.833, 3.404, 19.491], [1.278, 0.813, 19.491], [3.834, 8.832, 19.482]]}, "structure_relaxed_in_r2scan": {"lattice_angstrom": [[5.11, 0.0, 0.0], [0.0, 10.84, 0.0], [-1.278, 4.515, 35.048]], "species": ["Rh", "Rh", "Rh", "Rh", "Rh", "Rh", "Rh", "Rh", "Ta", "Ta", "Ta", "Ta", "Rh", "Rh", "Rh", "Rh", "N", "N", "N", "B", "B", "B", "B", "N", "N", "B", "N", "B", "B", "N", "N", "N", "N", "N", "B", "B", "B", "B", "N", "B", "N", "N", "N", "N", "N", "B", "N", "B", "B", "B", "B", "B", "B", "N", "N", "B", "B", "B", "N", "B", "N", "N", "N", "B", "B", "N", "B", "N", "B", "N", "B", "N", "N", "B", "N", "B", "N", "N", "N", "N", "N", "N", "B", "B", "B", "B", "B", "B", "N", "N", "N", "N", "N", "N", "B", "B", "B", "B", "B", "B", "N", "N", "N", "N", "N", "N", "B", "B", "B", "B", "B", "B", "N", "N", "N", "N", "N", "N", "B", "B", "B", "B", "B", "B", "N", "N", "N", "N", "N", "N", "B", "B", "B", "B", "B", "B", "N", "N", "N", "N", "N", "N", "B", "B", "B", "B", "B", "B", "B", "B", "N", "B", "B", "N", "B", "N", "N", "N", "N", "B", "N", "N", "N", "N", "B", "B", "N", "B", "B", "B", "N", "B", "B", "B", "N", "B", "B", "B", "N", "N", "B", "N", "N", "N", "B", "B", "B", "N", "B", "B", "N", "N", "N", "N", "N", "B", "N", "B", "B", "N", "B", "B", "N", "B", "B", "N", "N", "N", "Rh", "Rh", "Rh", "Rh", "Ta", "Ta", "Ta", "Ta", "Rh", "Rh", "Rh", "Rh", "Rh", "Rh", "Rh", "Rh", "Rh", "Rh", "Rh", "Rh", "Ta", "Ta", "Ta", "Ta", "Rh", "Rh", "Rh", "Rh", "Rh", "Rh", "Rh", "Rh", "Rh", "Rh", "Rh", "Rh", "Ta", "Ta", "Ta", "Ta"], "cartesian_positions_angstrom": [[1.275, 8.432, -13.544], [3.836, 8.432, -13.544], [3.833, 0.31, -13.5], [1.278, 0.31, -13.5], [1.276, 5.706, -13.468], [3.834, 5.706, -13.468], [1.276, 3.035, -13.445], [3.834, 3.035, -13.445], [2.555, 1.575, -11.678], [5.11, 9.925, -11.596], [2.555, 6.952, -11.596], [0.0, 4.513, -11.554], [5.11, 7.278, -11.444], [2.555, 9.574, -11.454], [5.11, 1.713, -11.436], [2.555, 4.235, -11.283], [5.111, 6.214, -9.605], [2.555, 2.671, -9.637], [5.111, 2.758, -9.555], [1.338, 5.435, -9.558], [3.773, 5.436, -9.558], [1.229, 1.894, -9.518], [3.882, 1.895, -9.518], [2.555, 6.352, -9.518], [5.11, 9.897, -9.496], [3.819, 9.101, -9.45], [2.555, 9.899, -9.432], [1.291, 9.101, -9.45], [0.001, 7.191, -8.332], [1.268, 0.923, -8.315], [3.841, 8.092, -8.308], [3.843, 0.927, -8.312], [1.27, 8.092, -8.307], [1.297, 4.506, -8.297], [-0.001, 0.022, -8.308], [2.557, 0.052, -8.307], [2.558, 3.616, -8.302], [2.556, 7.228, -8.294], [3.816, 4.509, -8.296], [0.001, 3.667, -8.303], [5.111, 6.314, -7.029], [-0.001, 2.725, -7.03], [2.553, 9.948, -7.019], [2.553, 2.71, -7.029], [5.111, 9.947, -7.016], [3.837, 1.824, -7.017], [2.554, 6.323, -7.008], [1.273, 9.037, -7.019], [1.27, 1.822, -7.02], [3.836, 9.04, -7.019], [1.284, 5.421, -7.016], [3.826, 5.422, -7.016], [-0.004, 7.227, -5.748], [3.831, 8.133, -5.751], [1.274, 8.129, -5.751], [2.556, 0.002, -5.743], [2.554, 7.226, -5.743], [0.002, 0.004, -5.744], [1.278, 0.909, -5.751], [2.556, 3.616, -5.743], [3.836, 0.908, -5.748], [3.832, 4.516, -5.745], [1.28, 4.514, -5.746], [0.0, 3.617, -5.745], [1.278, 9.031, -4.47], [5.112, 6.321, -4.472], [1.28, 5.418, -4.47], [0.002, 9.938, -4.472], [3.835, 9.033, -4.469], [2.553, 2.709, -4.473], [3.831, 5.42, -4.469], [2.554, 6.325, -4.467], [2.556, 9.936, -4.469], [1.275, 1.809, -4.469], [-0.002, 2.712, -4.469], [3.832, 1.81, -4.467], [3.832, 4.517, -3.194], [3.832, 8.13, -3.194], [3.832, 0.903, -3.194], [1.278, 4.517, -3.194], [1.278, 8.13, -3.194], [1.278, 0.903, -3.194], [0.0, 7.227, -3.194], [0.0, 0.0, -3.194], [0.0, 3.613, -3.194], [2.555, 7.227, -3.194], [2.555, 0.0, -3.194], [2.555, 3.613, -3.194], [0.0, 6.323, -1.916], [0.0, 9.936, -1.916], [0.0, 2.71, -1.916], [2.555, 6.323, -1.916], [2.555, 9.936, -1.916], [2.555, 2.71, -1.916], [1.278, 9.033, -1.916], [1.278, 1.807, -1.916], [1.278, 5.42, -1.916], [3.832, 9.033, -1.916], [3.832, 1.807, -1.916], [3.832, 5.42, -1.916], [1.278, 8.13, -0.639], [1.278, 0.903, -0.639], [1.278, 4.517, -0.639], [3.832, 8.13, -0.639], [3.832, 0.903, -0.639], [3.832, 4.517, -0.639], [2.555, 0.0, -0.639], [2.555, 3.613, -0.639], [2.555, 7.227, -0.639], [5.11, 0.0, -0.639], [5.11, 3.613, -0.639], [5.11, 7.227, -0.639], [2.555, 9.936, 0.639], [2.555, 2.71, 0.639], [2.555, 6.323, 0.639], [0.0, 9.936, 0.639], [0.0, 2.71, 0.639], [0.0, 6.323, 0.639], [3.832, 1.807, 0.639], [3.832, 5.42, 0.639], [3.832, 9.033, 0.639], [1.278, 1.807, 0.639], [1.278, 5.42, 0.639], [1.278, 9.033, 0.639], [3.832, 0.903, 1.916], [3.832, 4.517, 1.916], [3.832, 8.13, 1.916], [1.278, 0.903, 1.916], [1.278, 4.517, 1.916], [1.278, 8.13, 1.916], [0.0, 3.613, 1.916], [0.0, 7.227, 1.916], [0.0, 0.0, 1.916], [2.555, 3.613, 1.916], [2.555, 7.227, 1.916], [2.555, 0.0, 1.916], [0.0, 2.71, 3.194], [0.0, 6.323, 3.194], [0.0, 9.936, 3.194], [2.555, 2.71, 3.194], [2.555, 6.323, 3.194], [2.555, 9.936, 3.194], [1.278, 5.42, 3.194], [1.278, 9.033, 3.194], [1.278, 1.807, 3.194], [3.832, 5.42, 3.194], [3.832, 9.033, 3.194], [3.832, 1.807, 3.194], [5.11, 3.613, 4.47], [0.003, -0.002, 4.469], [3.834, 8.131, 4.466], [2.556, 7.228, 4.466], [0.001, 7.225, 4.47], [1.278, 8.132, 4.474], [2.556, 0.001, 4.468], [1.278, 0.904, 4.47], [1.277, 4.513, 4.469], [3.836, 0.903, 4.47], [3.835, 4.517, 4.472], [2.557, 3.615, 4.47], [5.108, 6.32, 5.744], [5.111, 9.933, 5.748], [2.555, 6.322, 5.741], [2.552, 2.712, 5.748], [1.276, 5.423, 5.74], [3.832, 5.421, 5.746], [2.552, 9.937, 5.746], [3.829, 9.032, 5.743], [3.83, 1.806, 5.746], [1.278, 1.806, 5.746], [0.001, 2.711, 5.751], [1.278, 9.03, 5.755], [-0.007, 7.223, 7.016], [2.564, 7.224, 7.016], [3.833, 8.127, 7.008], [2.551, 3.627, 7.018], [2.551, 0.002, 7.017], [0.005, -0.0, 7.017], [3.834, 0.909, 7.019], [1.277, 0.909, 7.019], [0.005, 3.624, 7.021], [1.276, 4.528, 7.023], [3.835, 4.514, 7.033], [1.279, 8.112, 7.032], [1.279, 1.827, 8.308], [3.832, 9.033, 8.294], [1.279, 5.467, 8.301], [2.572, 6.312, 8.297], [3.832, 5.423, 8.301], [3.833, 1.853, 8.308], [5.094, 6.311, 8.299], [0.009, 2.726, 8.315], [2.548, 2.73, 8.315], [0.008, 9.896, 8.308], [2.548, 9.897, 8.308], [1.278, 8.996, 8.329], [3.834, 0.859, 9.433], [5.098, 0.063, 9.45], [2.568, 0.066, 9.45], [1.277, 0.862, 9.496], [2.505, 3.7, 9.519], [0.049, 3.699, 9.517], [3.832, 8.159, 9.518], [2.616, 7.242, 9.556], [5.048, 7.241, 9.558], [1.277, 4.562, 9.556], [3.832, 4.477, 9.638], [1.277, 8.018, 9.602], [3.832, 6.041, 11.279], [1.277, 3.515, 11.438], [3.832, 0.541, 11.456], [1.277, 9.08, 11.44], [1.277, 6.318, 11.551], [3.832, 8.761, 11.594], [1.277, 0.891, 11.596], [3.832, 3.386, 11.678], [0.001, 4.839, 13.447], [2.553, 4.839, 13.447], [0.001, 7.51, 13.462], [2.553, 7.51, 13.462], [2.555, 2.115, 13.501], [-0.001, 2.115, 13.501], [0.003, 10.237, 13.542], [2.551, 10.237, 13.542], [3.832, 6.216, 15.48], [1.277, 3.439, 15.494], [3.832, 0.799, 15.521], [1.277, 8.822, 15.499], [1.277, 6.114, 15.563], [3.832, 3.533, 15.544], [1.277, 0.689, 15.551], [3.832, 8.95, 15.548], [2.555, 7.527, 17.528], [-0.002, 4.83, 17.52], [2.554, 2.116, 17.519], [0.001, 10.231, 17.527], [2.556, 4.83, 17.52], [0.001, 2.116, 17.519], [2.553, 10.231, 17.527], [-0.001, 7.527, 17.528], [3.832, 6.15, 19.558], [1.277, 3.516, 19.53], [3.832, 0.692, 19.541], [1.277, 8.924, 19.565], [1.277, 6.24, 19.502], [3.832, 3.396, 19.489], [1.277, 0.824, 19.502], [3.832, 8.821, 19.487]]}}], "notes_on_the_results": {"notes": ["the relaxation of cell 1 stopped before it had settled, so those values aren't a fully relaxed interface's", "the search could add or remove atoms at the chemical potentials given, as if from a reservoir, and the interface energy includes what that gained; had the two crystals been their only source, with pure elements left over, the same cells would give 4.38 J/m², or less if those elements reacted in turn"]}, "run_times": ["structure search with the learned potential PET-MAD, 4 runs (156 to 248 atoms): 973 to 1,592 s each on 16 vCPUs (AMD EPYC).", "r²SCAN relaxation in our DFT code, 2 runs (248 atoms): 985 to 1,197 s each on 16 vCPUs (Intel Xeon).", "r²SCAN single point in our DFT code (248 atoms): 1,492 s on 16 vCPUs (Intel Xeon).", "r²SCAN single point in our DFT code (248 atoms): 579 s on 16 vCPUs (Intel Xeon)."]}